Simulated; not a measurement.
{"series": "Capture at the (-2/-3) level of Si_As in zinc-blende GaAs, alone and with a neighbouring defect", "what_changes": "the neighbour", "about": "These values are gathered from the members' own records, and the series may have further members that aren't given here. A pair of members is compared in the methods that have both. The methods disagree on it if two put it in opposite orders, each by more than any stated margin, and it's otherwise too close to tell if one is within that margin. Signs are counted likewise. A percentage is null where the mean size is within the margin. Agreement between methods doesn't show that they're right.", "quantities": [{"quantity": "the level above the valence band, in eV", "methods_and_checks": ["DFT, in supercells of 120 to 224 sites, with the screened hybrid HSE06, r²SCAN with 1/ε∞ of exact exchange (DD-r²SCAN), the middle-range hybrid HISS and plain r²SCAN. Each has its own band edges and its own curves, along the line between the two charges' minima. A small v is a vacancy. HSE06's levels passed their lab check, missing 55 measured ones, mostly in Si, Ge and GaN, by 0.13 eV on average (10% of the gap), while HISS's and r²SCAN's failed it. HSE06's differences within a host missed by 0.14 eV, nearly their own mean size, its only three in oxides were about 0.4 eV too shallow, and no gate oxide or silicon nitride was checked."], "members": [{"member": "Si_As–v_Ga", "note": "Its own record has further notes.", "HSE06": 1.16, "DD-r²SCAN": 1.09, "HISS": 1.34, "r²SCAN": 0.92}, {"member": "Ga_As–Si_As", "note": "Its own record has further notes. It's outside the gap in r²SCAN.", "HSE06": 1.18, "DD-r²SCAN": 1.17, "HISS": 1.35, "r²SCAN": 0.97}], "agreement": {"margin": 0.03, "all methods": {"on_each_member's_sign": {"agree": 2, "disagree": 0}, "on_each_pair's_order": {"agree": 0, "disagree": 0, "too_close_to_tell": 1}}, "DD-r²SCAN against HSE06": {"on_each_member's_sign": {"agree": 2, "disagree": 0}, "on_each_pair's_order": {"agree": 0, "disagree": 0, "too_close_to_tell": 1}, "mean_difference": -0.04, "mean_absolute_difference_as_percent_of_the_mean_size": 3.4, "mean_absolute_difference_in_changes_between_members_as_percent_of_their_mean_size": null}, "HISS against HSE06": {"on_each_member's_sign": {"agree": 2, "disagree": 0}, "on_each_pair's_order": {"agree": 0, "disagree": 0, "too_close_to_tell": 1}, "mean_difference": 0.175, "mean_absolute_difference_as_percent_of_the_mean_size": 15.0, "mean_absolute_difference_in_changes_between_members_as_percent_of_their_mean_size": null}, "r²SCAN against HSE06": {"on_each_member's_sign": {"agree": 2, "disagree": 0}, "on_each_pair's_order": {"agree": 0, "disagree": 0, "too_close_to_tell": 1}, "mean_difference": -0.225, "mean_absolute_difference_as_percent_of_the_mean_size": 19.2, "mean_absolute_difference_in_changes_between_members_as_percent_of_their_mean_size": null}}}, {"quantity": "the mean of the two charges' relaxation energies, in eV", "methods_and_checks": ["DFT, in supercells of 120 to 224 sites, with the screened hybrid HSE06, r²SCAN with 1/ε∞ of exact exchange (DD-r²SCAN), the middle-range hybrid HISS and plain r²SCAN. Each has its own band edges and its own curves, along the line between the two charges' minima. A small v is a vacancy. These missed their lab check: 20 in HSE06, mostly in GaN, were too large by 0.17 eV on average (53% of their mean), as an offset and not a factor, though changes within a host were good to 28%."], "members": [{"member": "Si_As–v_Ga", "note": "Its own record has further notes."}, {"member": "Ga_As–Si_As", "note": "Its own record has further notes."}]}, {"quantity": "the classical barrier to capturing an electron, in eV, where the level is in the gap and the curves give one under 2.5", "methods_and_checks": ["DFT, in supercells of 120 to 224 sites, with the screened hybrid HSE06, r²SCAN with 1/ε∞ of exact exchange (DD-r²SCAN), the middle-range hybrid HISS and plain r²SCAN. Each has its own band edges and its own curves, along the line between the two charges' minima. A small v is a vacancy. These missed their lab check: half of 16 in HSE06 were 0.12 to 2.3 eV where the measured activation energy is under 0.09, so a high one doesn't show that the real capture is slow."], "members": [{"member": "Si_As–v_Ga", "note": "Its own record has further notes. HISS's rests on an extended curve.", "HSE06": 0.0, "DD-r²SCAN": 0.02, "HISS": 0.05, "r²SCAN": 0.01}, {"member": "Ga_As–Si_As", "note": "Its own record has further notes.", "HSE06": 0.01, "DD-r²SCAN": 0.0, "HISS": 0.0}], "agreement": {"margin": 0.03, "all methods": {"on_each_member's_sign": {"agree": 0, "disagree": 0, "too_close_to_tell": 2}, "on_each_pair's_order": {"agree": 0, "disagree": 0, "too_close_to_tell": 1}}, "DD-r²SCAN against HSE06": {"on_each_member's_sign": {"agree": 0, "disagree": 0, "too_close_to_tell": 2}, "on_each_pair's_order": {"agree": 0, "disagree": 0, "too_close_to_tell": 1}, "mean_difference": 0.005, "mean_absolute_difference_as_percent_of_the_mean_size": null, "mean_absolute_difference_in_changes_between_members_as_percent_of_their_mean_size": null}, "HISS against HSE06": {"on_each_member's_sign": {"agree": 0, "disagree": 0, "too_close_to_tell": 2}, "on_each_pair's_order": {"agree": 0, "disagree": 0, "too_close_to_tell": 1}, "mean_difference": 0.02, "mean_absolute_difference_as_percent_of_the_mean_size": null, "mean_absolute_difference_in_changes_between_members_as_percent_of_their_mean_size": null}}}]}